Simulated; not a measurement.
{"formula": "LaZn2Ge", "space_group": "P4/mmm", "property": "relaxed structure and formation energy", "method": {"name": "r²SCAN", "program": "dft", "known_error": "On alloys and other crystals with few anions or none in our tests, it missed measured formation enthalpies by 0.05 eV per atom and volumes by 1.5% on average. Its competing phases and elements may have used any of our builds. Put on one zero, their energies agreed within 0.13 meV per atom in nine of ten, but about one magnetic run in fifty ended in another state."}, "notes": ["A learned potential took the relaxation's first steps, and DFT finished it. No distortion of lower symmetry was looked for, except any that an order of spins or orbitals brings, so the crystal may be unstable against one.", "The hull is built from a list of measured and predicted phases of these elements, in the same method. Most of those were relaxed by a learned potential and then loosely by DFT, which in a few left the potential's cell as it was.", "The states at the Fermi level are averaged over about 0.1 eV.", "The formation energy is relative to double hcp La, hcp Zn and diamond Ge.", "Our list of phases has no other structure of this formula, so none was compared."], "structure": {"cell": {"a": 4.333, "c": 4.622}, "sites": [["La", "1a", 0, 0, 0], ["Zn", "2e", 0, 0.5, 0.5], ["Ge", "1c", 0.5, 0.5, 0]], "relaxed_in": "r²SCAN", "before_relaxation": {"source": "a guess, made by putting other elements into a known structure and scaling its cell", "space_group": "P4/mmm", "cell": {"a": 4.308, "c": 4.631}, "sites": [["La", "1a", 0, 0, 0], ["Zn", "2e", 0, 0.5, 0.5], ["Ge", "1c", 0.5, 0.5, 0]]}}, "values": {"formation_energy_eV_per_atom": -0.299, "energy_above_hull_meV_per_atom": 334, "cohesive_energy_eV_per_atom": 2.99, "band_gap_eV": 0.0, "states_at_fermi_level_per_eV_per_atom": 0.39, "unenhanced_sommerfeld_coefficient_mJ_per_K2_per_mol_of_atoms": 0.93, "density_g_per_cm3": 6.55, "volume_Å3_per_atom": 21.69, "magnetic_order": "none", "dimensions_of_bonding": 3, "is_polar": false, "nearest_neighbours_Å": {"La–Ge": 3.06, "Zn–Zn": 3.06}, "neighbours": {"La": "4 Ge at 3.06 Å and 8 Zn at 3.17 Å [cuboctahedron]", "Zn": "4 Zn at 3.06 Å, 4 La at 3.17 Å and 4 Ge at 3.17 Å [cuboctahedron]", "Ge": "4 La at 3.06 Å and 8 Zn at 3.17 Å [cuboctahedron]"}, "lowest_mixture_of_other_formulas": [{"formula": "LaZn3Ge", "space_group": "Cmcm", "share_of_atoms": 0.625, "formation_energy_eV_per_atom": -0.533, "structure_is_from": "Alexandria"}, {"formula": "LaZnGe", "space_group": "P6_3/mmc", "share_of_atoms": 0.375, "formation_energy_eV_per_atom": -0.802, "structure_is_by_analogy": true}], "energy_above_that_mixture_meV_per_atom": 334}, "notes_on_the_results": {"notes": ["No lower state came from starting with parallel or opposed spins."]}, "run_times": {"relaxation_and_ground_state": ["The learned potential PET-MAD, first guess at the structure, which DFT may not use (4 atoms): 8 s on 4 vCPUs (AMD EPYC).", "r²SCAN single point, 13 runs: from 3 s (4 atoms, 360 k-points, light settings) to 12 s (8 atoms, 192 k-points, spin-polarised, light settings) on 4 vCPUs (AMD EPYC), summing to 98 s.", "r²SCAN relaxation (4 atoms, 432 k-points, 5 steps): 7 s on 4 vCPUs (AMD EPYC).", "r²SCAN relaxation (4 atoms, 2,420 k-points, 4 steps): 11 s on 16 vCPUs (AMD EPYC).", "r²SCAN single point with band energies (4 atoms, 490 k-points, bands at 242 k-points): 10 s on 4 vCPUs (AMD EPYC).", "Together these used 11 vCPU-minutes."]}}